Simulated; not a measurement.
{"formula": "MgCdZn2Te4", "space_group": "I-42m", "property": "self-trapping of a carrier as a small polaron", "of": {"carrier": "electron"}, "method": {"name": "r²SCAN+rVV10 supercell at one k-point, searched from several distortions in PBEsol, with the carrier's self-interaction avoided by taking its energy from an orbital of the distorted, neutral cell and its forces from a run with a twentieth of it", "program": "VASP 6.6.1, with our DFT code for the permittivities", "known_error": "In 34 cases in oxides and halides, of which only three were free holes, it agreed with measurement on whether a carrier traps itself."}, "notes": ["A starting distortion around a single atom was calculated for Zn, and for no other element.", "The values leave out spin–orbit coupling.", "The remaining notes are on the crystal's structure and ground state.", "The gap in r²SCAN+rVV10 is typically 20 to 30% too narrow, by our tests.", "With spin–orbit coupling a gap in r²SCAN+rVV10 is usually too narrow, so it needn't be nearer the real one than the gap without."], "structure": {"cell": {"a": 6.249, "c": 12.684}, "sites": [["Mg", "2a", 0, 0, 0], ["Cd", "2b", 0, 0, 0.5], ["Zn", "4d", 0, 0.5, 0.25], ["Te", "8i", 0.2469, 0.2469, 0.134]], "relaxed_in": "r²SCAN+rVV10", "starting_structure": "a calculated one from the Alexandria database"}, "values": {"trapping_energy_eV": 0.0}, "ground_state": {"method": "r²SCAN+rVV10", "program": "our DFT code", "energy_above_hull_meV_per_atom": 17, "magnetic_order": "none"}, "notes_on_the_results": {"notes": ["The supercell has 48 atoms, and its images lie 11.7 Å apart. In that cell, at one mean-value k-point, away from Γ, VASP relaxed one starting distortion with PBEsol, in which it never bound the electron, and then that one with r²SCAN+rVV10. In r²SCAN+rVV10, at that k-point, the undistorted cell's lowest empty orbital is 53% on Zn, 39% on Te and 6% on Cd, counting only what lies within spheres about the atoms, which would miss much of it if it is s-like.", "No self-trapped electron was found. From the likeliest starting structure it spread too far to count as localised in both functionals, even when the forces that it exerts on the atoms were artificially increased. So the trapping energy is given as 0. A large polaron, wider than the cell, isn't ruled out."]}, "run_times": {"this_property": ["Our DFT code, r²SCAN single point, 2 runs (8 atoms): 4 s (36 k-points) and 11 s (147 k-points) on 4 vCPUs.", "Our DFT code, r²SCAN single point with band energies, 2 runs (8 atoms, 36 k-points): 6 s (bands at 17 k-points) and 15 s (bands at 39 k-points) on 4 vCPUs (AMD EPYC).", "Our DFT code, r²SCAN DFPT Γ-point phonons, permittivity and Born charges with their ground state (8 atoms, 75 k-points, 6×6×6 k-mesh for the density and further k-points of its own for the field's response): 44 s on 16 vCPUs (AMD EPYC).", "pydefect, finite-size charge corrections: 2 s on 4 vCPUs (AMD EPYC)."]}}